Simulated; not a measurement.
{"formula": "Cs2InTiCl6", "space_group": "Immm", "property": "electric field gradients and quadrupole couplings", "method": {"name": "r²SCAN+U+rVV10 (U = 1.4 eV on Ti)", "program": "dft", "known_error": "In our tests on 74 crystals, none a known magnet or with a U, 83 quadrupole couplings lay typically 10% from the measured ones, but small ones can be far off, and in four salts with nearly degenerate d orbitals Fe's Mössbauer splittings were mostly 1.6 to 3 times too large."}, "notes": ["The gradients are for atoms at rest. Vzz is the tensor's principal value of largest size. A coupling is the size of eQVzz/h, for the isotope's tabulated quadrupole moment Q (Stone, IAEA, INDC(NDS)-0833, 2021). A site's number counts its element's sites in the structure's order.", "Spin–orbit coupling is left out, which can move the gradients at and beside In. In our tests it moved some heavy elements' by next to nothing, and Bi's in Bi₂Se₃ by over half.", "The gradients are those of the magnetic state, whose order, uneven filling of the orbitals or slight distortion can give a site a gradient or an asymmetry that the structure's symmetry forbids. Where it makes a site's atoms differ, the largest is given. An NQR line leaves out the hyperfine field of that order, which would split it.", "The remaining notes are on the crystal's structure and ground state.", "In our tests on five chlorides and bromides, the gap in r²SCAN with a U was up to 1.5 eV too narrow.", "r²SCAN+U+rVV10 can choose the wrong magnetic order, or give one to a crystal that really has none.", "A U can give moments to a compound with one d electron that really has none, as it does the metal SrVO₃, and VO₂, whose ions really pair.", "With a U, an order of the d orbitals can distort a crystal far more than it really does."], "caution": "The crystal's structure or ground state is in some doubt; see the notes after the results.", "structure": {"cell": {"a": 7.579, "b": 7.636, "c": 10.8}, "sites": [["Cs", "4i", 0, 0, 0.2507], ["In", "2b", 0, 0.5, 0.5], ["Ti", "2d", 0.5, 0, 0.5], ["Cl", "4j", 0.5, 0, 0.273], ["Cl", "8n", 0.2245, 0.2733, 0]], "relaxed_in": "r²SCAN+U+rVV10 (U = 1.4 eV on Ti)", "starting_structure": "a calculated one from the Alexandria database"}, "values": {"sites": {"Cs": {"Vzz_1e21_V_per_m2": -0.68, "asymmetry": 0.49, "isotope": "133Cs", "quadrupole_coupling_size_MHz": 0.057, "highest_NQR_line_MHz": 0.012}, "In": {"Vzz_1e21_V_per_m2": -0.57, "asymmetry": 0.15, "isotope": "115In", "quadrupole_coupling_size_MHz": 10.7, "highest_NQR_line_MHz": 1.77}, "Ti": {"Vzz_1e21_V_per_m2": 8.68, "asymmetry": 0.08, "isotope": "49Ti", "quadrupole_coupling_size_MHz": 51.9, "highest_NQR_line_MHz": 11.1}, "Cl1": {"Vzz_1e21_V_per_m2": 8.05, "asymmetry": 0.25, "Vzz_axis": "along c (towards a neighbouring Ti)", "isotope": "35Cl", "quadrupole_coupling_size_MHz": 15.9, "highest_NQR_line_MHz": 8.03}, "Cl2": {"Vzz_1e21_V_per_m2": 8.11, "asymmetry": 0.14, "Vzz_axis": "towards a neighbouring Ti", "isotope": "35Cl", "quadrupole_coupling_size_MHz": 16.0, "highest_NQR_line_MHz": 8.04}}}, "ground_state": {"method": "r²SCAN+U+rVV10", "program": "dft", "energy_above_hull_meV_per_atom": 35, "magnetic_order": "antiferromagnetic"}, "notes_on_the_results": {"notes": ["By Löwdin's projections, Cl1's p orbital along the axis of Vzz holds 1.73 electrons, and the two across it 1.88 each on average; Cl2's p orbital along the axis of Vzz holds 1.72 electrons, and the two across it 1.87 each on average. These counts move charge from anions to cations, so they compare only between sites with like neighbours, and to about 0.03 electron. In our tests an imbalance of under 0.2 electron followed the gradient poorly.", "The remaining notes are on the crystal's structure and ground state.", "The crystal's structure is within 0.1 Å of space group Fm-3m.", "The crystal's relaxation began in space group Fm-3m with 10 atoms in the primitive cell, and didn't keep that symmetry.", "The spins lie 7.6 Å or more apart and hardly couple, so they would be paramagnetic at all but the lowest temperatures.", "The electrons with a U may settle in several states, and this is the lowest that a search found in this cell."]}, "run_times": {"this_property": ["r²SCAN+U+rVV10 single point with electric field gradients (20 atoms, 64 k-points, spin-polarised): 20 s on 16 vCPUs (AMD EPYC).", "r²SCAN+U+rVV10 single point (20 atoms, 64 k-points, spin-polarised): 63 s on 16 vCPUs (Intel Xeon).", "Together these used 22 vCPU-minutes."]}}